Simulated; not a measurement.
{"formula": "Pr2Sm2O4Se3", "space_group": "Amm2", "property": "orbital make-up of the electronic states", "method": {"name": "r²SCAN, with Löwdin's projections of the states", "program": "our DFT code", "known_error": "In our tests on 61 crystals, our DFT code and VASP agreed within 0.05 eV on a centre and 1 point on a share nine times in ten, but another choice of orbitals often changes a share by 10 to 60% of itself, and typically moves a centre by 0.1 eV, or by 0.3 for an early metal's d and 0.7 for a metal's p."}, "notes": ["Our DFT code projects the states on free atoms' orbitals, made orthogonal by Löwdin's method, and our own script averages over energy, so counts and shares are approximate.", "A shell's centre is the mean energy of the middle 80% of its filled states, over all its element's atoms, and its marks are the means around their 10% and 90% points. Its count includes its share of the bonds, so a formally empty shell has one too.", "What a shell has below the lowest energy that is counted, as in the 2s bands of N, O and F, is left out, so its count can be short.", "Energies are from the valence-band top, and states are counted down to −12 eV. A shell may have gaps between its marks, so its centre is a mean and needn't be a level. Weight in a distant band can pull a mark far out, and the centre too.", "The shares of the highest filled and the lowest empty state are means over any states that are degenerate with them. Those within 0.3 eV can differ, since a flatter band nearby can outweigh that state.", "The rest of the states lies in shells that aren't named, such as most elements' outer s, or in no orbital, as between the atoms. Most metals' empty p shells aren't projected on, so their neighbours' counts and shares take in part of that weight.", "The d shells of Pr and Sm are wide enough to take in part of the neighbours' states, so their weight in the filled states can be too high.", "These states are calculated without spin–orbit coupling, which would split Se 4p.", "The remaining notes are on the crystal's structure and ground state.", "Pr and Sm are calculated as trivalent, with their 4f electrons held in the core, so those moments and levels are left out. Their PAW files are pslibrary's, regenerated with an added f projector that was set by agreement with VASP.", "Pr's filled 4f level can really lie above the anions' bands, and narrow the gap greatly. Sm's empty 4f level may really lie below the conduction band, and narrow the gap.", "The gap in r²SCAN is typically 20 to 30% too narrow, by our tests."], "values": {"filled_shells": {"Pr 5d": {"electrons_per_atom": 1.4, "centre_eV": -3.29, "lower_mark_eV": -4.4, "upper_mark_eV": -1.5}, "Sm 5d": {"electrons_per_atom": 1.3, "centre_eV": -3.34, "lower_mark_eV": -4.3, "upper_mark_eV": -1.7}, "O 2p": {"electrons_per_atom": 4.8, "centre_eV": -3.09, "lower_mark_eV": -4.0, "upper_mark_eV": -1.9}, "Se 4p": {"electrons_per_atom": 4.5, "centre_eV": -2.21, "lower_mark_eV": -4.4, "upper_mark_eV": -0.6}}, "shares_within_0.3_eV_of_the_valence_band_top_percent": {"Se 4p": 85, "Pr 5d": 5, "O 2p": 3, "Sm 5d": 2, "the rest": 4}, "shares_within_0.3_eV_of_the_conduction_band_bottom_percent": {"Se 4p": 75, "Pr 5d": 8, "Sm 5d": 3, "O 2p": 1, "the rest": 13}, "shares_of_the_highest_filled_state_percent": {"Se 4p": 89, "Pr 5d": 4, "O 2p": 3, "Sm 5d": 2, "the rest": 1}, "shares_of_the_lowest_empty_state_percent": {"Se 4p": 72, "Pr 5d": 9, "Sm 5d": 2, "O 2p": 1, "the rest": 17}}, "structure": {"cell": {"a": 8.498, "b": 3.999, "c": 12.897}, "sites": [["Pr", "4c", 0.2371, 0, 0], ["Sm", "2a", 0, 0, 0.3183], ["Sm", "2b", 0.5, 0, 0.3342], ["O", "2a", 0, 0, 0.9019], ["O", "2b", 0.5, 0, 0.9288], ["O", "4c", 0.2444, 0, 0.4003], ["Se", "2a", 0, 0, 0.6305], ["Se", "4c", 0.355, 0, 0.6739]], "relaxed_in": "r²SCAN", "starting_structure": "a calculated one from the Open Quantum Materials Database"}, "ground_state": {"method": "r²SCAN", "program": "our DFT code", "energy_above_hull_meV_per_atom": 0, "magnetic_order_without_4f_moments": "none"}, "run_times": {"this_property": ["Our DFT code, r²SCAN single point with density of states (11 atoms, 147 k-points, 1,575-point k-mesh for the density of states): 32 s on 16 vCPUs (AMD EPYC)."]}}